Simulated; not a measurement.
{"property": "core-level binding energies and their shifts (XPS)", "surface": "bare Cu(111)", "species": "acetone (acetone), adsorbed whole. Its O is bonded to 1 Cu of the surface.", "structure_from": "r²SCAN+rVV10 in our DFT code relaxed it, after a search with a learned potential. It's the lowest structure found in which the adsorbate stays whole, and its reactions, which may lead lower, weren't searched for. In that functional it lies at -0.62 eV from the clean slab and the free adsorbate.", "series": ["Core levels after adsorption of aldehydes and ketones on bare Cu(111), changing the groups on the carbonyl", "Core levels after adsorption of acetone on the close-packed faces of bare metals, changing the metal", "Core levels after adsorption of acetone on the metals, nitrides and oxides that meet in selective deposition, changing the surface"], "slab": "The slab was cut from the bulk crystal, with 4 atomic layers. The lowest 2 are held at the bulk's places. Here its cell has 64 Cu, 3 C, O and 6 H in all, on 0.88 nm², which makes 1.14 of the added species per nm².", "definition": "A binding energy is the energy that takes one electron out of that atom's core shell, with the other electrons relaxed and the nuclei held, as in the main line of an X-ray photoelectron spectrum (XPS). It counts from the Fermi level. For a shift from a gas, the clean face's work function is added. A shift is this line less the other, so that a positive one is a higher binding energy. Its initial-state part is the change in the depth of the shell's Kohn–Sham level without a hole, and its final-state part is the rest, which is negative where the hole is better screened. Satellites, multiplets and vibrations are left out.", "method": "Plane-wave PAW DFT in VASP 6.6.1, in r²SCAN, RPBE and PBEsol, all on that one structure, with a cutoff of 450 eV, real-space projectors, Gaussian smearing of 0.15 eV, a shifted 4×4 mesh, and the Coulomb kernel cut off across the vacuum. The PAW files are Cu, C, O and H. Each energy is the difference of two self-consistent total energies, with and without the hole (ΔSCF). The hole is spherical and has no spin, and the rest of the core is frozen. The runs have no spin. The electron goes to the Fermi level. Our own classical correction, for a charge and its mirror image with the calculated dipole, takes out the repulsion of the hole's periodic images. Charges are Bader's, from critic2, and count the hole's own. They're only a rough guide to a shift, since a hole makes its atom's basin swell, and the border between two atoms of one element moves easily. So a species' gain of Bader electrons overstates what the hole draws from the slab, most of all where its atom is bonded to the surface. A bond here is a distance within about 0.4 Å of the sum of two covalent radii.", "scale": "The calculation gives only differences, so each functional is made to match one measured line of each element, which no shift depends on: O 1s at 539.9 eV in H2O gas (as given by Ozaki et al., 2016); C 1s at 290.84 eV in CH4 gas (as given by Wang and Chong, 2025); Cu 2p3/2 at 932.7 eV from the Fermi level in copper (as given by the X-Ray Data Booklet).", "known_errors": "Our lab check was on faces of metals, clean and with atoms or small molecules. r²SCAN missed 19 measured shifts of the substrate's own top atoms by 0.07 eV on average, or 20% of their mean size (RPBE by 0.06 eV and PBEsol by 0.06 eV), and by 0.1 at most, and had the right sign in 15 of the 15 of 0.2 eV or more. It missed 34 binding energies by 0.20 eV on average, or 0.05% (RPBE by 0.26 eV and PBEsol by 0.27 eV), and by 0.7 at most. In a change of those from one species or surface to another it missed by 0.29 eV, or 23% of the changes' mean size. That met our own marks. On the molecules by which we chose the PAW files, r²SCAN's shifts differed on average from those of all-electron PySCF, whose whole core relaxes, by 0.03 eV for O (2%; 8 molecules; 0.05 eV in the final-state part alone), 0.05 eV for C (1%; 10 molecules; 0.03 eV in the final-state part alone) and 0.09 eV for Cu (16%; 3 molecules; 0.10 eV in the final-state part alone). In tests on Al, Cu or Ru, a line moved by 0.02 eV on average and 0.07 at most with the holes twice as far apart, at the same coverage (6 holes, in PBEsol); by 0.01 eV on average and 0.02 at most with a finer k-mesh (6 holes, in PBEsol); by 0.04 eV on average and 0.14 at most with a cutoff of 600 eV and exact projectors (6 holes, in r²SCAN). At the top of a tall species the holes' distance moved one by 0.11 eV. No thicker slab of a metal was tested. No shift of a surface species from a free molecule was checked against measurements, and such a one also has the error of the face's vacuum level. The lines are for this coverage, and include the field of the species in the other cells. In three PBEsol tests outside metals, a quarter of the coverage moved a line by 0.14 to 0.37 eV, or 14 to 27% of the species' change to the vacuum level. A line also depends on its structure: bonds 0.02 Å shorter moved one molecule's Hf 4f by 0.22 eV.", "substrate": {"about": "Its own lines are of a hole in a supercell of 64 atoms of the bulk crystal, at the slab's calculated lattice. The scales' crystals have lattices of their own, so even a pure metal's line can differ a little from the one that sets its scale.", "binding_energy_eV": {"Cu 2p3/2": {"r²SCAN": 932.8, "RPBE": 932.81, "PBEsol": 932.81}}, "clean_face's_work_function_eV": {"r²SCAN": 4.85, "RPBE": 4.61, "PBEsol": 4.92}, "work_function_with_the_species_in_r²SCAN_eV": 3.29}, "lines": [{"line": "O 1s", "atom": "O1", "which_is": "O in acetone, bonded to C, and to Cu of the surface", "atoms_like_it_with_itself": 1, "bond_lengths_ang": {"C": [1.23], "surface Cu": [2.07]}, "height_over_the_clean_face's_outermost_heavy_atom_ang": 2.1, "binding_energy_eV": {"r²SCAN": 531.86, "RPBE": 531.72, "PBEsol": 531.86}, "shifts": [{"from": "free acetone's O bonded to C", "eV": {"r²SCAN": -1.07, "RPBE": -1.42, "PBEsol": -1.11}, "initial-state_part_in_r²SCAN_eV": 2.35, "final-state_part_in_r²SCAN_eV": -3.42}], "in_r²SCAN": {"bader_charge_without_and_with_the_hole_e": [-1.19, -0.76], "species'_gain_of_bader_electrons_with_the_hole": 0.79, "correction_for_the_hole's_images_already_included_eV": 0.0}}, {"line": "C 1s", "atom": "C2", "which_is": "C in acetone, bonded to O and 2 C", "atoms_like_it_with_itself": 1, "bond_lengths_ang": {"O": [1.23], "C": [1.49, 1.49]}, "height_over_the_clean_face's_outermost_heavy_atom_ang": 3.2, "binding_energy_eV": {"r²SCAN": 286.06, "RPBE": 285.88, "PBEsol": 286.06}, "shifts": [{"from": "free acetone's C bonded to O and 2 C", "eV": {"r²SCAN": -2.79, "RPBE": -3.01, "PBEsol": -2.71}, "initial-state_part_in_r²SCAN_eV": 1.88, "final-state_part_in_r²SCAN_eV": -4.67}], "in_r²SCAN": {"bader_charge_without_and_with_the_hole_e": [0.93, -0.21], "species'_gain_of_bader_electrons_with_the_hole": 1.07, "correction_for_the_hole's_images_already_included_eV": 0.0}}, {"line": "C 1s", "atom": "C3", "which_is": "C in acetone, bonded to 3 H and C", "atoms_like_it_with_itself": 2, "bond_lengths_ang": {"H": [1.09, 1.1, 1.1], "C": [1.49]}, "height_over_the_clean_face's_outermost_heavy_atom_ang": 3.1, "binding_energy_eV": {"r²SCAN": 285.25, "RPBE": 285.19, "PBEsol": 285.12}, "shifts": [{"from": "free acetone's C bonded to 3 H and C", "eV": {"r²SCAN": -1.03, "RPBE": -1.26, "PBEsol": -1.1}, "initial-state_part_in_r²SCAN_eV": 1.4, "final-state_part_in_r²SCAN_eV": -2.43}], "in_r²SCAN": {"bader_charge_without_and_with_the_hole_e": [-0.08, -1.14], "species'_gain_of_bader_electrons_with_the_hole": 0.55, "range_of_the_like_atoms'_initial-state_shifts_from_this_one_eV": [0.0, 0.2], "correction_for_the_hole's_images_already_included_eV": -0.05}}, {"line": "Cu 2p3/2", "atom": "Cu4", "which_is": "surface Cu bonded to 9 Cu, and to O of the species", "atoms_like_it_with_itself": 1, "bond_lengths_ang": {"Cu": "2.53 to 2.56", "species O": [2.07]}, "height_over_the_clean_face's_outermost_heavy_atom_ang": 0.1, "binding_energy_eV": {"r²SCAN": 932.46, "RPBE": 932.47, "PBEsol": 932.47}, "shifts": [{"from": "the substrate's own line", "eV": {"r²SCAN": -0.34, "RPBE": -0.34, "PBEsol": -0.34}, "initial-state_part_in_r²SCAN_eV": -0.29, "final-state_part_in_r²SCAN_eV": -0.05}], "in_r²SCAN": {"bader_charge_without_and_with_the_hole_e": [0.18, 0.67], "correction_for_the_hole's_images_already_included_eV": 0.0}}], "agreement_of_the_functionals": {"shifts_whose_sign_they_agree_on": 4, "shifts_whose_sign_they_disagree_on": 0, "their_mean_span": "0.22 eV, or 17% of the shifts' mean size"}, "clean_face's_top_atoms'_binding_energies_in_r²SCAN_eV": ["Cu bonded to 9 Cu, 0.0 Å deep: 932.48", "Cu bonded to 12 Cu, 2.0 Å deep: 932.77"], "structure": {"about": "In Å, with z along the outward normal. The atoms with lines are numbered, and the rest of the species and the slab's nearest atoms follow.", "cell_ang": [[10.07, 0.0, 0.0], [-5.035, 8.721, 0.0], [0.0, 0.0, 22.0]], "atoms": ["O1 0.00 0.00 0.00", "C2 0.66 -0.11 1.03", "C3 2.13 -0.32 1.00", "Cu4 0.36 -0.04 -2.03", "C -0.03 -0.05 2.35", "H 2.60 0.48 0.41", "H 2.58 -0.37 1.99", "H 2.35 -1.25 0.45", "H 0.16 -0.97 2.91", "H -1.10 0.09 2.22", "H 0.39 0.76 2.95", "Cu 2.89 -0.04 -2.18", "Cu 1.62 -2.24 -2.17", "Cu 1.62 2.17 -2.17", "Cu -0.92 -2.24 -2.17", "Cu 0.36 -1.48 -4.16", "Cu -0.89 0.68 -4.15", "Cu 1.60 0.68 -4.16", "Cu -0.92 2.17 -2.17", "Cu -2.20 -0.04 -2.17", "Cu 4.13 -2.22 -2.15", "Cu 4.13 2.15 -2.15"]}, "run_times": ["the ground state of a slab in VASP, in PBEsol and then RPBE and then r²SCAN (74 atoms): 1,497 s on 16 vCPUs (AMD EPYC).", "a core hole of a slab in VASP, in PBEsol and then RPBE and then r²SCAN, 4 runs (74 atoms): 1,893 to 2,797 s each on 16 vCPUs (AMD EPYC, Intel Xeon)."]}